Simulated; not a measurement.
{"formula": "CoIr5", "space_group": "P-62m", "property": "Mössbauer parameters", "of": {"nucleus": "193Ir"}, "method": {"name": "r²SCAN", "program": "dft", "known_error": "These runs use the DFT code's usual PAW data, as the ground state did."}, "notes": ["The hyperfine field rests on the calculated magnetic order, leaves out its orbital and dipolar parts, which can be as large, and isn't given as a value. It has hardly been tested at this nucleus, and may be several times off.", "Spin–orbit coupling is left out, which can move the gradients at and beside Ir. In our tests it moved some heavy elements' by next to nothing, and Bi's in Bi₂Se₃ by over half.", "The gradients are those of the magnetic state, whose order, uneven filling of the orbitals or slight distortion can give a site a gradient or an asymmetry that the structure's symmetry forbids.", "Where the asymmetry is near 1, the signs and Vzz's axis say little.", "A range runs over a site's atoms, which the magnetic state makes differ.", "The remaining notes are on the crystal's structure and ground state.", "r²SCAN puts the magnetic metals Cr, Fe and Co too low in energy beside many of their compounds, so one that has been made can seem unstable, most of all where that element is among its competing phases.", "A non-collinear magnetic order, of which none was calculated, may be lower.", "r²SCAN can give a metal moments that are too large, or that the real one lacks, and can choose the wrong order."], "caution": "Some of these results are doubtful; see the notes after them.", "values": {"sites": {"Ir1": {"isomer_shift_mm_per_s": 0.16, "quadrupole_splitting_mm_per_s": -0.41, "Vzz_1e21_V_per_m2": -2.67, "asymmetry": 0.21, "Vzz_axis": "along c", "contact_hyperfine_field_T": null}, "Ir2": {"isomer_shift_mm_per_s": {"from": 0.19, "to": 0.22}, "quadrupole_splitting_mm_per_s": {"from": -0.31, "to": 0.36}, "Vzz_1e21_V_per_m2": {"from": -1.83, "to": 2.08}, "asymmetry": {"from": 0.78, "to": 0.94}, "Vzz_axis": "at right angles to c", "contact_hyperfine_field_T": null}}, "mean_isomer_shift_mm_per_s": 0.18}, "structure": {"cell": {"a": 4.688, "c": 4.347}, "sites": [["Co", "1a", 0, 0, 0], ["Ir", "2c", "1/3", "2/3", 0], ["Ir", "3g", 0.329, 0, 0.5]], "relaxed_in": "r²SCAN", "starting_structure": "a calculated one from the Alexandria database"}, "ground_state": {"method": "r²SCAN", "program": "dft", "energy_above_hull_meV_per_atom": 66, "magnetic_order": "antiferromagnetic"}, "notes_on_the_results": {"notes": ["The parameters are for atoms at rest. Velocities are for the γ ray of 73 keV. The splitting has the sign of eQVzz, for the ground level's tabulated quadrupole moment Q of +751 mb (Stone, IAEA, INDC(NDS)-0833, 2021). A site's number counts its element's sites in the structure's order.", "At Ir1, a coarser mesh of k-points changes the quadrupole splitting by 0.02 mm/s.", "At Ir1 the calculation gives a contact hyperfine field of size 3.6 T.", "At Ir2 the calculation gives a contact hyperfine field of zero.", "By Löwdin's projections in the DFT code, Ir1's d orbitals hold 7.88 electrons, and dxy + dx²−y² − (dxz + dyz)/2 − dz² is +0.11, with z along the axis of Vzz; Ir2's d orbitals hold 7.89 electrons, and dxy + dx²−y² − (dxz + dyz)/2 − dz² is +0.04, with z along the axis of Vzz. These counts move charge from anions to cations, so they compare only between sites with like neighbours, and to about 0.03 electron. A positive imbalance makes Vzz more positive, but uneven p orbitals, which aren't counted, often outweigh it.", "The isomer shift is against Ir metal, from the density at the nucleus by a straight line that is fitted to the measured shifts of 7 sites. So few sites make the known error itself unsure, and five of them are complex ions, which we calculated in salts of our own choice.", "The remaining notes are on the crystal's structure and ground state.", "Another structure of this formula, one from Alexandria in space group Cmmm, lies 51 meV per atom below the crystal."]}, "run_times": {"this_property": ["r²SCAN single point with electric field gradients (12 atoms, 1,215 k-points, spin-polarised): 2.4 min on 16 vCPUs (Intel Xeon).", "r²SCAN single point with electric field gradients on a coarser k-mesh as a check (12 atoms, 540 k-points, spin-polarised): 4.5 min on 4 vCPUs (Intel Xeon).", "r²SCAN single point (12 atoms, 540 k-points, spin-polarised): 82 s on 16 vCPUs (AMD EPYC).", "Together these used 78 vCPU-minutes."]}}